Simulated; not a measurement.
{"formula": "LaAu4Ga2Al", "space_group": "R-3m", "property": "Bader charges", "method": {"name": "r²SCAN, with Bader's analysis of the density", "program": "our DFT code", "known_error": "In our tests on over 100 crystals, our DFT code's and VASP's mean charges of an element differed by 0.01 e in the median, and by about 0.3 e at most, in perchlorates, where our DFT code's match a calculation with all the electrons."}, "notes": ["Sites are numbered by element in the order of the structure's list, and are given only where an element's atoms differ by 0.05 e or more.", "A Bader charge is not an oxidation state: in a salt it's usually smaller, and in an alloy it also counts how the atoms share the space.", "Our own script averages the atoms' charges, and gives any maximum of the density on a bond between two like atoms of a non-metal or metalloid to those atoms.", "Electrons between the atoms, as in an electride, count as an atom's unless the density has a maximum there.", "The values leave out spin–orbit coupling."], "structure": {"cell": {"a": 4.473, "c": 27.15}, "sites": [["La", "3a", 0, 0, 0], ["Au", "6c", 0, 0, 0.1401], ["Au", "6c", 0, 0, 0.4034], ["Ga", "6c", 0, 0, 0.2516], ["Al", "3b", 0, 0, 0.5]], "relaxed_in": "r²SCAN", "starting_structure": "a calculated one from the Alexandria database"}, "values": {"mean_charges_e": {"La": 1.65, "Au": -1.1, "Ga": 0.4, "Al": 1.96}, "charges_of_unlike_sites_e": {"Au1": -0.96, "Au2": -1.23}, "mean_basin_volumes_Å3": {"La": 21.9, "Au": 24.2, "Ga": 15.9, "Al": 6.3}}, "ground_state": {"method": "r²SCAN", "program": "our DFT code", "energy_above_hull_meV_per_atom": 84, "magnetic_order": "none"}, "run_times": {"this_property": ["Our DFT code, r²SCAN single point with Bader charges (8 atoms, 722 k-points): 29 s on 4 vCPUs (AMD EPYC)."]}}